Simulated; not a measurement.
{"formula": "Na2Cu2ZrS4", "space_group": "C2/m", "property": "point defect", "of": {"defect": "N on S's site", "site": ["S", "4i", 0.4891, 0, 0.2469]}, "method": {"name": "DD-RSH-CAM supercell at one k-point, with the atoms held where r²SCAN left them after a search in PBEsol, and corrected for its size", "program": "VASP 6.6.1, with our DFT code for the band gap and the permittivities, and pydefect 0.10.1 for the correction", "known_error": "Four deep acceptors' levels were 0.4 to 1.2 eV deeper than measured."}, "notes": ["The remaining notes are on the crystal's structure and ground state.", "r²SCAN puts Cu's and Ag's filled d levels too high, so such a compound's gap is typically 0.6 to 1.1 eV too narrow, and can close."], "caution": "Some of these results are doubtful; see the notes after them.", "values": {"stable_charges": null, "transition_levels": null}, "structure": {"cell": {"a": 13.676, "b": 3.728, "c": 7.068, "beta": 112.45}, "sites": [["Na", "4i", 0.138, 0, 0.5591], ["Cu", "4i", 0.32, 0, 0.0116], ["Zr", "2a", 0, 0, 0], ["S", "4i", 0.2045, 0, 0.2008], ["S", "4i", 0.4891, 0, 0.2469]], "relaxed_in": "r²SCAN", "starting_structure": "a calculated one from the Materials Project"}, "ground_state": {"method": "r²SCAN", "program": "our DFT code", "energy_above_hull_meV_per_atom": 1, "magnetic_order": "none"}, "notes_on_the_results": {"notes": ["Those differ slightly, which adds to the error of any difference between the runs, and can by itself fail a check.", "Charges from +1 to −1 were calculated, in a supercell of 54 atoms whose images lie 9.5 Å apart. There, at one mean-value k-point, away from Γ, VASP relaxed eleven defect structures with PBEsol, and then, with r²SCAN, the best at each charge that the defect held. A relaxation stops, often at its first step in the second functional, once it is predicted to gain under 4 meV more in the first or 8 meV in the second, and that gain is counted. One that runs out of steps may have up to 50 meV left. The size correction (after Kumagai and Oba) uses a static permittivity of 12 to 33 by axis, from our DFT code's perturbation theory with r²SCAN. That functional gives this crystal a direct gap of only 0.11 eV, so the permittivity is a rough one, from a coarse k-mesh that avoids the points of high symmetry. Of two sites it is on the one that is lowest at a charge of −1, by 0.94 eV in PBEsol. Its other charges were started only there, and on another site its levels may differ.", "VASP then ran DD-RSH-CAM on two of the defect's structures and on the perfect cell, with the atoms held. Those are the states that were stable in r²SCAN or might become so, and the hybrid hasn't tested any other charge. The valence-band top is the perfect cell's highest level, moved by r²SCAN's step from its k-point to the true top, and the gap of 1.1 eV is DD-RSH-CAM's by our DFT code. DD-RSH-CAM's share of exact exchange falls from 100% at short range to 13% at long range, which is the inverse of the crystal's electronic permittivity, and is half way between at 0.4 Å. Where a band edge is made of d levels whose shell isn't full, DD-RSH-CAM's gap can be far too wide: by 1 to 3 eV in the monoxides from MnO to NiO (Liu et al., 2020, J. Phys.: Condens. Matter 32, 015502). In our tests it is 0.7 eV too wide in TiO₂, whose shell is empty, and in LiCoO₂, whose cobalt has no moment, it is 6.5 eV where HSE06 gives 4.2. In our tests DD-RSH-CAM gives Cu₂O its measured gap, but makes those of CuCl, CuBr and CuI 0.5 to 0.8 eV too wide.", "Its levels in DD-RSH-CAM aren't settled, since at a charge of 0 a carrier has a wide orbital, which in so small a cell gains up to 0.2 eV too much by exchange with itself.", "Counting from the valence-band top, the study from r²SCAN's energies, in HSE06's gap of 0.7 eV, has (0/−1) not settled.", "These further numbers aren't settled. By DD-RSH-CAM's own states, at 0 and −1, (0/−1) lies 0.22 eV above the valence-band top. The energy of so spread a hole depends on the cell. At its one k-point, the perfect crystal's highest filled level lies 0.11 eV below the valence-band top, and the hole gains up to 0.24 eV by exchange with itself."]}, "run_times": {"this_property": ["Our DFT code, r²SCAN DFPT permittivity and Born charges with their ground state (9 atoms, 240 k-points, 360-point k-mesh for the density and further k-points of its own for the field's response): 40 s on 16 vCPUs (AMD EPYC).", "Our DFT code, RPA@r²SCAN dielectric matrix at one q-point with its ground state (9 atoms, 6 k-points, 695 empty bands, 150 eV screening cutoff): 24 s on 16 vCPUs (Intel Xeon).", "Our DFT code, DD-RSH-CAM single point (9 atoms, 108 k-points): 3.4 min on 16 vCPUs (Intel Xeon).", "Our DFT code, DD-RSH-CAM's screened stand-in single point with band energies (9 atoms, 108 k-points, bands at 1 k-point): 95 s on 16 vCPUs (Intel Xeon).", "Our DFT code, r²SCAN single point (9 atoms, 60 k-points): 8 s on 4 vCPUs (Intel Xeon).", "Our DFT code, HSE06 single point with band energies, 2 runs (9 atoms, 108 k-points): 36 s (bands at 1 k-point) and 93 s (bands at 5 k-points) on 16 vCPUs.", "Our DFT code, HSE06 single point (9 atoms, 108 k-points): 43 s on 16 vCPUs (Intel Xeon).", "Our DFT code, r²SCAN single point with band energies (9 atoms, 108 k-points, bands at 4 k-points): 11 s on 4 vCPUs (Intel Xeon).", "Our DFT code, r²SCAN DFPT permittivity and Born charges with their ground state (9 atoms, 60 k-points): 48 s on 16 vCPUs (AMD EPYC).", "Our DFT code, r²SCAN DFPT Γ-point phonons with their ground state (9 atoms, 60 k-points): 7.0 min on 16 vCPUs (Intel Xeon).", "pydefect, finite-size charge corrections, 11 runs: 2 to 4 s each on 4 vCPUs, summing to 34 s.", "Its runs, timed or not, include those on the perfect crystal, and the semilocal search for the defect's structures."]}}